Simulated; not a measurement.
{"formula": "Ca2SiO4", "space_group": "I4/mmm", "property": "point defect", "of": {"defect": "As on Si's site"}, "method": {"name": "r²SCAN supercell at one k-point, searched from several starting structures in PBEsol, relaxed in VASP, given its energies by single points in our DFT code, corrected for its size, and set against HSE06's band edges", "program": "VASP 6.6.1 for the supercells' structures, with our DFT code for their energies, our DFT code for the band edges and the permittivity, and pydefect 0.10.1 for the correction", "known_error": "Twenty donors' levels were 0.15 eV from measured ones on average, but the seven deeper than 0.1 eV were 0.4 off and the worst 1.4; formation energies were 0.5 eV off for Schottky and Frenkel pairs, nearly all in halides, and a like calculation of neutral oxygen vacancies was 0.8 eV off. All those tests but the oxygen vacancies' had VASP's energies for the supercells, and not our DFT code's. The cells weren't relaxed again in our DFT code, which would usually change the energies only slightly. A capture's relaxation and emission peak are more sensitive to that."}, "notes": ["Charges from +1 to −1 were calculated, in a supercell of 63 atoms whose images lie 9.5 Å apart. There, at one mean-value k-point, away from Γ, VASP relaxed eleven defect structures with PBEsol, and then, with r²SCAN, the best at each charge that the defect held. A relaxation stops, often at its first step in the second functional, once it is predicted to gain under 4 meV more in the first or 8 meV in the second, and that gain is counted. One that runs out of steps may have up to 50 meV left. The size correction (after Kumagai and Oba) uses a static permittivity of 11.7 to 16.3 by axis.", "The remaining notes are on the crystal's structure and ground state.", "The gap in r²SCAN is typically 20 to 30% too narrow, by our tests."], "caution": "Some of these results are doubtful; see the notes after them.", "structure": {"cell": {"a": 3.567, "c": 11.637}, "sites": [["Ca", "4e", 0, 0, 0.3538], ["Si", "2a", 0, 0, 0], ["O", "4c", 0, 0.5, 0], ["O", "4e", 0, 0, 0.1553]], "relaxed_in": "r²SCAN", "starting_structure": "a calculated one from the Materials Project"}, "values": {"host_band_gap_eV": 6.13, "stable_charges": [1, -1], "transition_levels": [{"charges": "+1/-1", "above_valence_band_eV": 4.07, "below_conduction_band_eV": 2.06}], "formation_energy_with_fermi_level_at_valence_band_top_eV": {"+1": -1.83, "0": 2.46, "-1": 6.31}, "formation_energy_with_fermi_level_in_mid_gap_eV": 1.24, "growth_for_these_energies": {"favours_the_defect": "most", "chemical_potentials_from_elements_at_0_K_eV": {"As": 0.0, "Si": -4.83}, "in_equilibrium_with": ["the phases into which the crystal would decompose, in its place", "elemental As", "solid Ca₃SiO₅ from the Materials Project", "solid Ca₈Si₅O₁₈ from the Materials Project", "solid Ca₅SiO₄(AsO₄)₂ (structure by analogy)"]}, "capture_of_a_carrier": {"charge_before": -1, "captures": "hole", "zero_phonon_line_eV": 3.84, "relaxation_energy_eV": null, "mean_phonon_energy_meV": null, "huang_rhys_factor": null, "classical_barrier_to_nonradiative_capture_eV": null, "emission_peak_if_radiative_eV": null, "emission_width_at_300_K_eV": null}}, "ground_state": {"method": "r²SCAN", "program": "our DFT code", "energy_above_hull_meV_per_atom": 153, "magnetic_order": "none"}, "notes_on_the_results": {"notes": ["Aligned by the mean electrostatic potential, HSE06's valence-band top lies 0.80 eV below r²SCAN's, and its conduction-band bottom 0.41 eV above r²SCAN's, whose gap is 4.92 eV with the supercell's settings. Unless it is said below, a deep level stays put while those edges move, so its depth changes by that edge's shift.", "The formation energies and levels are from single points in our DFT code with r²SCAN, at the same k-point, on the structures that VASP relaxed: the perfect cell's and the defect's at charges of +1, 0 and −1. The elements' energies are our DFT code's too, as the chemical potentials are. The structures, the spins, the orbitals that decide which states count and the relaxation that follows a capture are VASP's. So are r²SCAN's own gap and band edges above, and the energy by which the perfect crystal traps a carrier, which therefore compares only roughly with the energies here.", "The level (+1/−1) takes more than one electron at once (negative U), and there the charge 0 lies 0.22 eV higher.", "At a charge of +1, it has 6 O at 1.81 Å, where Si had 6 O at 1.79 Å. At a charge of −1, it has 6 O at 1.95 to 2.09 Å, where Si had 6 O at 1.79 Å.", "These energies put the crystal 129 meV per atom above its competing phases of other formulas, so it is taken as level with them, which narrows the chemical potentials' range or fixes them.", "At a charge of −1 the defect can capture a hole from the valence-band top, which frees 3.84 eV. The energy that the atoms then give to phonons is too sensitive to the small forces that were left on the initial structure, so it isn't given, and nor is what follows from it. Any error in HSE06's gap passes into these energies. This capture is at the level (0/−1), 3.84 eV above the valence-band top and 2.28 eV below the conduction-band bottom. That isn't among the levels above, since the state at a charge of 0 misses being stable by 0.22 eV where it comes nearest. In that state, with one unpaired electron and 33% of the atoms' spin on one As, it has 6 O at 1.89 to 1.96 Å, where Si had 6 O at 1.79 Å. The hole is taken from its band's edge, though by this method it first traps itself in this crystal, by 0.42 eV, which would lower the zero-phonon line by as much.", "O₂ is taken as no richer than at 1000 K and 1 bar, and all else is at 0 K. With the Fermi level less than 1.83 eV above the valence-band top its energy is below zero, so it would form until it had pushed the Fermi level back. No growth is in equilibrium with so unstable a crystal. Its own atoms' chemical potentials are on average 0.13 eV higher than those that are used, and one element's may be many times that, which would shift the formation energies, but not the levels.", "Only the nearest neighbours are listed, so longer bonds may be left out. HSE06 often makes so wide a gap too narrow, by a few tenths of an eV or, in the widest, by over 2 eV, so levels may lie further from one edge or both than is given, and one just inside the true gap may be missed. The edges' error also passes into the formation energies of charged states, and of those with a shallow or localised carrier.", "The remaining notes are on the crystal's structure and ground state.", "The crystal lies 153 meV per atom above another structure of this formula, a measured one (COD 9014595) in space group Pnma."]}, "run_times": {"this_property": ["Our DFT code, r²SCAN single point (7 atoms, 147 k-points): 5 s on 4 vCPUs (AMD EPYC).", "Our DFT code, HSE06 single point with band energies (7 atoms, 64 k-points, bands at 2 k-points): 86 s on 16 vCPUs (AMD EPYC).", "Our DFT code, r²SCAN single point with band energies (7 atoms, 243 k-points, bands at 4 k-points): 5 s on 4 vCPUs (AMD EPYC).", "Our DFT code, r²SCAN DFPT Γ-point phonons, permittivity and Born charges with their ground state (7 atoms, 147 k-points, further k-points of its own for the field's response): 17 s on 4 vCPUs (AMD EPYC).", "pydefect, finite-size charge corrections, 11 runs: 2 to 3 s each on 4 vCPUs (AMD EPYC), summing to 27 s.", "Our DFT code, r²SCAN single point, 4 runs (63 atoms, 1 k-point): from 23 s to 43 s (spin-polarised) on 4 vCPUs (Intel Xeon), summing to 1.9 min.", "Its runs, timed or not, include those on the perfect crystal, and any on an element, but not those behind its hull of competing phases."]}}